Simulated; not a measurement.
{"formula": "MgTi2O5", "space_group": "Cmcm", "property": "point defect", "of": {"defect": "Mg on Ti's site"}, "method": {"name": "r²SCAN supercell at one k-point, searched from several starting structures in PBEsol, relaxed in VASP, given its energies by single points in our DFT code, corrected for its size, and set against HSE06's band edges", "program": "VASP 6.6.1 for the supercells' structures, with our DFT code for their energies, our DFT code for the band edges and the permittivity, and pydefect 0.10.1 for the correction", "known_error": "This sort of defect wasn't checked systematically, but donors' levels deeper than 0.1 eV were 0.4 eV from measured ones on average, and anion vacancies' 0.6 eV; formation energies were 0.5 eV off for Schottky and Frenkel pairs, nearly all in halides, and a like calculation of neutral oxygen vacancies was 0.8 eV off. All those tests but the oxygen vacancies' had VASP's energies for the supercells, and not our DFT code's. The cells weren't relaxed again in our DFT code, which would usually change the energies only slightly."}, "notes": ["Charges from +2 to −2 were calculated, in a supercell of 80 atoms whose images lie 9.7 Å apart. There, at one mean-value k-point, away from Γ, VASP relaxed 14 defect structures with PBEsol, and then, with r²SCAN, the best at each charge that the defect held. A relaxation stops, often at its first step in the second functional, once it is predicted to gain under 4 meV more in the first or 8 meV in the second, and that gain is counted. One that runs out of steps may have up to 50 meV left. The size correction (after Kumagai and Oba) uses a static permittivity of 19 to 27 by axis.", "Only the nearest neighbours are listed, so longer bonds may be left out. In such a compound of Ti, HSE06's gap may be too wide as well as too narrow, and the levels' depths err with it. The edges' error also passes into the formation energies of charged states, and of those with a shallow or localised carrier.", "The remaining notes are on the crystal's structure and ground state.", "In a wide-gap oxide of Ti, V, Nb, Ta, Mo or W, the gap in r²SCAN is typically 0 to 15% below the measured edge of absorption, by our tests."], "caution": "Some of these results are doubtful; see the notes after them.", "structure": {"cell": {"a": 3.729, "b": 9.725, "c": 10.015}, "sites": [["Mg", "4c", 0, 0.196, 0.25], ["Ti", "8f", 0, 0.1328, 0.5672], ["O", "4c", 0, 0.7832, 0.25], ["O", "8f", 0, 0.0465, 0.113], ["O", "8f", 0, 0.3137, 0.0623]], "relaxed_in": "r²SCAN", "starting_structure": "a calculated one from the Materials Project"}, "values": {"host_band_gap_eV": 4.48, "stable_charges": null, "transition_levels": [{"charges": "+1/0", "above_valence_band_eV": null, "below_conduction_band_eV": null}, {"charges": "0/-2", "above_valence_band_eV": null, "below_conduction_band_eV": null}], "formation_energy_with_fermi_level_at_valence_band_top_eV": {"+1": 1.91, "0": null, "-1": 5.05, "-2": 6.36}, "formation_energy_with_fermi_level_in_mid_gap_eV": 1.87, "growth_for_these_energies": {"favours_the_defect": "most", "chemical_potentials_from_elements_at_0_K_eV": {"Mg": -5.11, "Ti": -7.79}, "in_equilibrium_with": ["O₂ gas at 1000 K and 1 bar", "solid MgTiO₃ from the Materials Project"]}, "opposite_growth": {"chemical_potentials_from_elements_at_0_K_eV": {"Mg": -2.36, "Ti": -2.29}, "in_equilibrium_with": ["solid Mg₁₁Ti₂₅O₆₀ from the Materials Project"], "adds_to_formation_energy_eV": 2.75}, "unpaired_electrons": {"+1": 1, "0": 0, "-2": 0}}, "ground_state": {"method": "r²SCAN", "program": "our DFT code", "energy_above_hull_meV_per_atom": 0, "magnetic_order": "none"}, "notes_on_the_results": {"notes": ["Aligned by the mean electrostatic potential, HSE06's valence-band top lies 0.66 eV below r²SCAN's, and its conduction-band bottom 0.58 eV above r²SCAN's, whose gap is 3.24 eV with the supercell's settings. Unless it is said below, a deep level stays put while those edges move, so its depth changes by that edge's shift.", "The formation energies and levels are from single points in our DFT code with r²SCAN, at the same k-point, on the structures that VASP relaxed: the perfect cell's and the defect's at charges of +2, +1, 0, −1 and −2. The elements' energies are our DFT code's too, as the chemical potentials are. The structures, the spins, the orbitals that decide which states count and the relaxation that follows a capture are VASP's. So are r²SCAN's own gap and band edges above.", "At a charge of −2, it has 6 O at 1.96 to 2.26 Å, where Ti had 6 O at 1.80 to 2.19 Å. At a charge of +1, with one unpaired electron and 91% of the atoms' spin on two O, it has 5 O at 1.94 to 2.10 Å, where Ti had 6 O at 1.80 to 2.19 Å, and 2 O atoms have moved 0.7 Å off their sites.", "At a charge of 0 it or the atoms near it can rearrange, but the best such structure that was found misses being stable by 0.15 eV where it comes nearest: it has 6 O at 1.94 to 2.10 Å, where Ti had 6 O at 1.80 to 2.19 Å, and lies 0.4 Å off the site.", "The following capture's numbers are only for information, and aren't settled, since the energy of one of its two charges isn't. At a charge of +1 the defect can capture an electron from the conduction-band bottom, which frees 2.85 eV. The atoms then move, by 6.6 amu^½ Å in mass-weighted distance, and give 1.08 eV to phonons, so the emission peaks at 1.76 eV. Of that relaxation, 0.29 eV is the correction for the cell's size, mostly for the ions' polarisation beyond it. The motion and its forces are only those within the cell. By the forces that set off that motion, the phonons' mean energy is 106 meV, and so the Huang–Rhys factor is 10. That makes the band 0.80 eV wide at half its height in the cold, and 0.81 eV at 300 K. The two states' parabolas cross 0.72 eV up, which is the classical barrier to capture without light. Any error in HSE06's gap passes into these energies. This capture is at the level (+1/0), 1.63 eV above the valence-band top and 2.85 eV below the conduction-band bottom. That isn't among the levels above, since the state at a charge of 0 misses being stable by 0.15 eV where it comes nearest. In that state, it has 6 O at 1.94 to 2.10 Å, where Ti had 6 O at 1.80 to 2.19 Å, and lies 0.4 Å off the site.", "The closed shell at a charge of 0 came out unstable beside a stable open one, from whose structure it wasn't started. So a lower form or spin of it may have been missed, and its energy and levels aren't settled.", "These numbers aren't settled, and are only for information. The charges that came out stable are +1 and −2. With the Fermi level at the valence-band top, the formation energy came out at 3.54 eV at a charge of 0. Counted from the valence-band top, the runs put the level (+1/−2) at 1.48 eV.", "With the Fermi level at the valence-band top, the formation energy is 3.25 eV at a charge of +2. By these runs that charge is never stable, and in a larger cell the defect may not keep it.", "O₂ is taken as no richer than at 1000 K and 1 bar, and all else is at 0 K. With the Fermi level less than 1.30 eV below the conduction-band bottom its energy is below zero, so it would form until it had pushed the Fermi level back."]}, "run_times": {"this_property": ["Our DFT code, r²SCAN single point, 7 runs: from 5 s (16 atoms, 48 k-points) to 51 s (80 atoms, 1 k-point, spin-polarised, charged cell) on 4 vCPUs, summing to 4.0 min.", "Our DFT code, HSE06 single point with band energies (16 atoms, 30 k-points, bands at 3 k-points): 40 s on 16 vCPUs (AMD EPYC).", "Our DFT code, r²SCAN single point with band energies (16 atoms, 108 k-points, bands at 4 k-points): 7 s on 4 vCPUs (AMD EPYC).", "Our DFT code, r²SCAN DFPT Γ-point phonons, permittivity and Born charges with their ground state (16 atoms, 48 k-points, further k-points of its own for the field's response): 28 s on 16 vCPUs (AMD EPYC).", "pydefect, finite-size charge corrections, 15 runs: 2 to 3 s each on 4 vCPUs (AMD EPYC), summing to 40 s.", "Its runs, timed or not, include those on the perfect crystal, and any on an element, but not those behind its hull of competing phases."]}}